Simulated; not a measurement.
{"formula": "CdO", "space_group": "P3m1", "property": "elastic stiffness", "method": {"name": "r²SCAN, from the stresses under strains of about 1% with the atoms relaxed, at 0 K", "program": "dft", "known_error": "In our tests of r²SCAN on semiconductors and insulators without moments, the bulk modulus was typically 6% from the measured one (167 crystals), and the shear modulus 4%, mostly too high (57). The strained cells have tetrahedra with Blöchl's correction."}, "notes": ["The constants are the independent ones, in Voigt's notation, with x along a and y in the plane of a and b.", "The first three moduli are a polycrystal's, as Hill's means of Reuss's and Voigt's bounds, and they give the sound speeds and the Debye temperature. The hydrostatic bulk modulus is a single crystal's, in the limit of zero pressure. The minimum conductivity is Cahill's estimate of what vibrations alone would carry in the same solid fully disordered, at high temperature, and isn't the crystal's.", "An elastically stable crystal can still have unstable vibrations.", "The remaining notes are on the crystal's structure and ground state.", "The gap of an oxide of Zn, Cd, In or tetravalent Sn in r²SCAN is often half the real one."], "structure": {"cell": {"a": 3.618, "c": 17.248}, "sites": [["Cd", "1a", 0, 0, 0], ["Cd", "1a", 0, 0, 0.3329], ["Cd", "1a", 0, 0, 0.6662], ["Cd", "1b", "1/3", "2/3", 0.1667], ["Cd", "1b", "1/3", "2/3", 0.4991], ["Cd", "1c", "2/3", "1/3", 0.8329], ["O", "1a", 0, 0, 0.2051], ["O", "1a", 0, 0, 0.5379], ["O", "1a", 0, 0, 0.8716], ["O", "1b", "1/3", "2/3", 0.0389], ["O", "1b", "1/3", "2/3", 0.3713], ["O", "1c", "2/3", "1/3", 0.7051]], "relaxed_in": "r²SCAN", "starting_structure": "a calculated one from the Alexandria database"}, "values": {"bulk_modulus_GPa": 107, "shear_modulus_GPa": 16.3, "young_modulus_GPa": 46.5, "poisson_ratio": 0.43, "elastically_stable": true, "elastic_constants_GPa": {"C11": 136, "C12": 107, "C13": 91.5, "C33": 120, "C44": 16.6, "C14": 0.0}, "density_g_per_cm3": 6.54, "hydrostatic_bulk_modulus_GPa": 106, "bulk_modulus_bounds_GPa": [106, 108], "shear_modulus_bounds_GPa": [16.2, 16.4], "universal_anisotropy_index": 0.1, "bulk_over_shear_modulus": 6.57, "young_moduli_along_x_y_z_GPa": [45.7, 45.7, 51.3], "linear_compressibilities_along_x_y_z_per_TPa": [2.3, 2.3, 4.82], "longitudinal_sound_speed_km_per_s": 4.44, "transverse_sound_speed_km_per_s": 1.58, "mean_sound_speed_km_per_s": 1.79, "debye_temperature_K": 211, "minimum_lattice_thermal_conductivity_W_per_m_K": 0.66}, "measured": ["Measured on CdO (Fm-3m): Debye temperature 450 K.", "Measured on CdO (cubic, Fm-3m): Debye temperature 415 K.", "Measured on CdO (NaCl type, Fm-3m): Debye temperature 255 K (298 K, diffraction, X-ray Debye-Waller factors).", "Measured on CdO (Fm-3m): bulk modulus 150 GPa (powder, high-pressure X-ray diffraction).", "Measured on CdO (monteponite, Fm-3m): bulk modulus 148 GPa (298 K, isothermal, K' fixed at 4).", "Measured on CdO (Fm-3m): bulk modulus 147 GPa (powder, high-pressure X-ray diffraction).", "Measured on CdO (monteponite, Fm-3m): density 8.2386 g/cm³ (X-ray).", "Measured on CdO (rock-salt, Fm-3m): density 8.15 g/cm³.", "Measured on CdO (cubic, Fm-3m): density 8150 kg/m³ (298 K)."], "ground_state": {"method": "r²SCAN", "program": "dft", "energy_above_hull_meV_per_atom": 84, "magnetic_order": "none"}, "notes_on_the_results": {"notes": ["The remaining notes are on the crystal's structure and ground state.", "The crystal lies 84 meV per atom above another structure of this formula, a measured one (COD 9006671) in space group Fm-3m."]}, "run_times": {"this_property": ["r²SCAN relaxation in a fixed cell for the elastic constants, 4 runs (12 atoms, 1,444 k-points): from 63 s (4 steps) to 86 s (5 steps) on 16 vCPUs (AMD EPYC), summing to 5.1 min."]}}